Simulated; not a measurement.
{"formula": "Mg3(TeO3)2Cl2", "space_group": "C2/m", "property": "relaxed structure and formation energy", "method": {"name": "r²SCAN+rVV10", "program": "dft", "known_error": "On layered crystals in our tests, it missed measured formation enthalpies by 0.08 eV per atom and volumes by 1.9% on average. Its competing phases and elements may have used any of our builds. Put on one zero, their energies agreed within 0.13 meV per atom in nine of ten, but about one magnetic run in fifty ended in another state."}, "notes": ["A learned potential took the relaxation's first steps, and DFT finished it. No distortion of lower symmetry was looked for, except any that an order of spins or orbitals brings, so the crystal may be unstable against one.", "The values with spin–orbit coupling rest on a further run, with no atom moved. All the others leave it out.", "The hull is built from a list of measured and predicted phases of these elements, in the same method. Most of those were relaxed by a learned potential and then loosely by DFT, which in a few left the potential's cell as it was.", "A label such as Mg1 counts that element's sites, in the structure's order.", "Our list of phases has no other structure of this formula, so none was compared.", "The gap in r²SCAN+rVV10 is typically 20 to 30% too narrow, by our tests."], "caution": "Some of these results are doubtful; see the notes after them.", "structure": {"cell": {"a": 9.443, "b": 6.505, "c": 7.734, "beta": 110.98}, "sites": [["Mg", "2a", 0, 0, 0], ["Mg", "4i", 0.4324, 0, 0.1503], ["Te", "4i", 0.1543, 0, 0.7245], ["Cl", "4i", 0.2683, 0, 0.3377], ["O", "4i", 0.3592, 0, 0.8679], ["O", "8j", 0.0837, 0.1947, 0.854]], "relaxed_in": "r²SCAN+rVV10", "before_relaxation": {"source": "a calculated one, made by putting other elements into a structure from the Materials Project or the Crystallography Open Database and relaxing it with the learned potential PET-OMat", "space_group": "C2/m", "cell": {"a": 9.508, "b": 6.616, "c": 8.209, "beta": 105.64}, "sites": [["Mg", "2a", 0, 0, 0], ["Mg", "4i", 0.4158, 0, 0.1344], ["Te", "4i", 0.173, 0, 0.7417], ["Cl", "4i", 0.2418, 0, 0.3109], ["O", "4i", 0.3686, 0, 0.8743], ["O", "8j", 0.0935, 0.1939, 0.863]]}}, "values": {"formation_energy_eV_per_atom": -2.002, "energy_above_hull_meV_per_atom": 39, "cohesive_energy_eV_per_atom": 4.32, "band_gap_eV": 3.94, "gap_is_direct": false, "least_direct_gap_eV": 3.96, "density_g_per_cm3": 3.71, "volume_Å3_per_atom": 17.06, "magnetic_order": "none", "formation_energy_with_spin_orbit_eV_per_atom": -1.994, "band_gap_with_spin_orbit_eV": 3.93, "least_direct_gap_with_spin_orbit_eV": 3.94, "dimensions_of_bonding": 2, "is_polar": false, "nearest_neighbours_Å": {"Te–O": 1.85, "Mg–O": 1.99, "Mg–Cl": 2.47}, "neighbours": {"Mg1": "4 O at 2.04 Å and 2 Cl at 2.92 Å [MgO₄Cl₂ octahedron, uneven bonds, angles 77 to 103°]", "Mg2": "4 O (2 at 1.99, 1 at 2.02 and 1 at 2.04 Å) and 1 Cl at 2.47 Å", "Te": "3 O (1 at 1.85 and 2 at 1.88 Å) [TeO₃ trigonal pyramid]", "Cl": "2 Mg at 2.47 and 2.92 Å (90° apart)", "O1": "1 Te at 1.85 Å and 2 Mg at 2.02 and 2.04 Å", "O2": "1 Te at 1.88 Å and 2 Mg at 1.99 and 2.04 Å"}, "shortest_distances_of_other_pairs_Å": {"Mg–Te": 2.98, "Mg–Mg": 3.03}, "lowest_mixture_of_other_formulas": [{"formula": "Mg5Te4O11Cl4", "space_group": "P-1", "share_of_atoms": 0.923, "formation_energy_eV_per_atom": -1.959, "structure_is_by_analogy": true}, {"formula": "MgO", "space_group": "Fm-3m", "share_of_atoms": 0.077, "formation_energy_eV_per_atom": -3.026, "structure_is_from": "the Materials Project"}], "energy_above_that_mixture_meV_per_atom": 39}, "notes_on_the_results": {"notes": ["In a separate calculation of its elastic constants at 0 K, a strain lowered the structure's energy, so it came out mechanically unstable. These values are for it undistorted.", "Through its 2 Cl and 4 O, Mg1 shares edges with 2 Te, and corners with 6 Mg (Mg–O/Cl–Mg 90 to 126°). Through its 1 Cl and 4 O, Mg2 shares an edge with 1 Mg, and corners with 3 Mg (Mg–O/Cl–Mg 90 to 126°) and 4 Te. Through its 3 O, Te shares an edge with 1 Mg, and corners with 4 Mg.", "The strongest bonds, judged by their lengths, form layers, and the shortest contact between those is Te–Cl at 3.52 Å.", "The formation energy is relative to hcp Mg, trigonal Te, Cl₂ molecules and O₂ molecules.", "No moments survive from a start with parallel spins.", "The band gap is indirect, from a point near k = (0.38, 0.29, −0.31) to a point near k = (0, 0.35, 0). The least direct gap lies at a point near k = (0, 0.35, 0). Here k is in the reciprocal axes of the conventional cell."]}, "run_times": {"relaxation_and_ground_state": ["The learned potential PET-MAD, first guess at the structure, which DFT may not use (13 atoms): 10 s on 4 vCPUs (AMD EPYC).", "r²SCAN+rVV10 single point, 2 runs (13 atoms): 10 s (30 k-points) and 16 s (48 k-points, spin-polarised) on 4 vCPUs (Intel Xeon).", "r²SCAN+rVV10 relaxation, 3 runs (13 atoms): from 15 s (48 k-points, 9 steps) to 21 s (192 k-points, 2 steps) on 4 vCPUs, summing to 52 s.", "r²SCAN+rVV10 single point with band energies, 2 runs (13 atoms, 48 k-points): 9 s (bands at 35 k-points) and 14 s (bands at 107 k-points) on 4 vCPUs (Intel Xeon 6975P-C).", "r²SCAN+rVV10+SOC single point with band energies (13 atoms, 30 k-points, bands at 13 k-points): 18 s on 4 vCPUs (Intel Xeon 6975P-C).", "Together these used 8.6 vCPU-minutes."]}}